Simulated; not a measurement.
{"material": "P4₂/nmc HfO₂(100), distorted by relaxation, on Fm-3m Au(110)", "what": "A dielectric film's permittivity, and the inverse capacitance of its ideal interface, calculated in r²SCAN+rVV10", "check_against_measurements": "The interface capacitance from this method failed its check against measurements, so it is only an ideal, abrupt interface's and shouldn't be taken for a real device's. On six measured capacitors it did worse than guessing, being about 60 m²/F too low for two of amorphous Al₂O₃, for which sapphire stood in, and from 7 too low to 9 too high for the others. The permittivities were far better than guessing, but also missed the bars that were set beforehand: the static one through a few crystals with soft modes, and the electronic one narrowly.", "cell": {"method": "Both lattices are from r²SCAN+rVV10 in VASP, and the electrode is strained to fit the film. This is the pair's smallest fit, whose faces needn't be those that would grow. The learned potential PET-MAD, with D3's dispersion, relaxed 32 placings and chose the endings and how the two lie. r²SCAN+rVV10 in our DFT code then relaxed the stack to 0.01 eV/Å, within any symmetry that it nearly had, and with the electrode's last 3 Å held where that potential left it. The DFT runs have no spin. It wasn't searched for unstable modes, and nothing tests whether the two would react.", "film": {"bulk_lattice_lengths_A": [3.564, 3.564, 5.152], "atoms": 78, "thickness_between_outer_atoms_A": 21.9, "plane_at_the_interface_before_relaxing": "2 Hf and 4 O"}, "electrode": {"bulk_lattice_lengths_A": [4.112, 4.112, 4.112], "atoms": 21, "thickness_between_outer_atoms_A": 8.5, "plane_at_the_interface_before_relaxing": "3 Au", "strain_in_the_plane": "+2.3% and +0.1%"}, "shortest_distance_across": "2.36 Å, from the electrode's Au to the film's O"}, "warnings": ["Some of these results are doubtful; see the notes after them."], "definitions": "The permittivity is along the film's normal. For a film of thickness t, 1/C per area is t/(ε ε₀) plus this one interface's inverse capacitance, and a capacitor's other interface adds its own. t counts from where the film would begin if all its atoms had the density of its middle, and each Å by which that plane is moved into the film adds 11.29/ε m²/F. A negative value only means that the film acts thinner than t. The added oxide thickness is the same quantity in Å of SiO₂. The electrode's imperfect screening is included. A small part of that, the Fermi level's rise within its bands, was worked out from its levels outside the program. Here t counts from 1.54 Å above the electrode's highest atom. Our DFT code's own output counts t from the input's dielectric_boundary, midway between the two sides, and lacks that small part, so it prints another value.", "with_relaxed_ions": {"method": "r²SCAN+rVV10, on 5×4 k-points with 0.15 eV of Gaussian smearing. A charged sheet over the film draws in 3×10¹² electrons per cm², and the values come from a straight line through the potential's change in the film. The ions relax in its field, at 0 K, with the film free along its normal and in shear but clamped in its plane. Constant forces cancel those that the first relaxation left.", "program": "Our DFT code (PAW, 500 eV)", "known_error": "The permittivity was a median of 4% from measurements at room temperature, on 39 crystals, but four of the five measured above 30 came out 18 to 110% too high. The inverse capacitance failed its check, and in trials on about 40 stacks a thicker film, a tighter relaxation or an electrode's finer k-mesh moved it by up to 0.8 m²/F, but for one that then fell into another structure.", "warnings": ["Some of these results are doubtful; see the notes after them."], "why_null": "The film is too thin or uneven for one permittivity, which varies by 71% in its middle. The inverse capacitance's own estimated error is 1.4 m²/F.", "errors_from_the_lines_bend_and_any_leak_alone": {"permittivity": 50.0, "inverse_capacitance_m2_per_F": 1.0}, "static_permittivity": null, "inverse_interface_capacitance_m2_per_F": null, "added_oxide_thickness_A": null, "notes_on_the_results": {"warnings": ["The gate stack's results may be inaccurate because the permittivity varies by 71.3% near the middle of the film. Use a thicker film of one material.", "So high a permittivity rests on a soft mode, and is very sensitive to the lattice and the temperature."]}}, "with_frozen_ions": {"method": "r²SCAN+rVV10, on 5×4 k-points with 0.15 eV of Gaussian smearing. A charged sheet over the film draws in 3×10¹² electrons per cm², and the values come from a straight line through the potential's change in the film. The ions are frozen.", "program": "Our DFT code (PAW, 500 eV)", "known_error": "The permittivity was 5% too high on average, against 36 measured crystals. This inverse capacitance wasn't compared with measurements. A k-mesh twice as fine moved it by up to 0.3 m²/F on ten electrodes. VASP repeated it within 0.5 on five of the six stacks that had a value in both codes.", "errors_from_the_lines_bend_and_any_leak_alone": {"permittivity": 0.05, "inverse_capacitance_m2_per_F": 0.3}, "electronic_permittivity": 4.89, "inverse_interface_capacitance_m2_per_F": 2.5, "added_oxide_thickness_A": 0.9}, "bulk_crystal": {"method": "The dielectric response of the film's bulk crystal in r²SCAN+rVV10, along the film's normal, at 0 K and in a fixed cell", "program": "our DFT code", "known_error": "Against measurements, the electronic value was 5% too high on average (41 crystals). The static one was a median of 5% off (43), but up to 60% too high where a mode is soft, and over three times too high in rutile.", "warnings": ["Some of these results are doubtful; see the notes after them."], "pressure_at_this_lattice_GPa": 1.3, "static_permittivity": 89.9, "electronic_permittivity": 4.92, "notes_on_the_results": {"warnings": ["The static dielectric tensor may be off by 0.2% because a polar mode is soft. Rerun with .accuracy('high') and without any SCF tolerance, then compare the two tensors."]}}, "structure": {"about": "As relaxed above. The first 78 atoms are the film's.", "cell_in_the_plane_A": [[0.0, 5.152], [-7.128, 0.0]], "symbols": "Hf O O Hf O O Hf O O Hf O O Hf O O Hf O O Hf O O Hf O O Hf O O Hf O O Hf O O Hf O O Hf O O Hf O O Hf O O Hf O O Hf O O Hf O O Hf O O Hf O O Hf O O Hf O O Hf O O Hf O O Hf O O Hf O O Au Au Au Au Au Au Au Au Au Au Au Au Au Au Au Au Au Au Au Au Au", "positions_A": "-3.62 1.83 38.16; -1.84 0.69 38.53; -1.84 3.12 38.46; -1.84 4.47 36.96; -3.62 0.45 36.70; -3.62 3.09 36.60; -3.62 2.53 34.57; -1.84 1.52 34.69; -1.84 4.05 34.85; -1.84 0.04 33.12; -3.62 1.11 32.94; -3.62 3.72 32.96; -3.62 2.81 31.07; -1.84 1.81 31.11; -1.84 4.38 31.19; -1.84 0.28 29.42; -3.62 1.33 29.36; -3.62 3.91 29.37; -3.62 2.89 27.57; -1.84 1.87 27.58; -1.84 4.45 27.59; -1.84 0.31 25.78; -3.62 1.35 25.80; -3.62 3.93 25.80; -3.62 2.85 24.06; -1.84 1.85 24.04; -1.84 4.42 23.99; -1.84 0.17 22.11; -3.63 1.23 22.24; -3.61 3.83 22.22; -3.63 2.67 20.57; -1.84 1.68 20.51; -1.85 4.22 20.35; -1.83 4.74 18.31; -3.58 0.73 18.51; -3.69 3.36 18.58; -3.61 2.12 16.99; -1.83 0.94 16.67; -1.82 3.39 16.82; -0.06 1.83 38.16; -5.40 0.69 38.53; -5.40 3.12 38.46; -5.40 4.47 36.96; -7.19 0.45 36.70; -0.06 3.09 36.60; -7.19 2.53 34.57; -5.40 1.52 34.69; -5.40 4.05 34.85; -5.40 0.04 33.12; -0.06 1.11 32.94; -0.06 3.72 32.96; -0.06 2.81 31.08; -5.40 1.81 31.11; -5.40 4.38 31.19; -5.40 0.28 29.42; -0.06 1.33 29.36; -0.06 3.91 29.37; -0.06 2.89 27.57; -5.40 1.87 27.58; -5.40 4.45 27.59; -5.40 0.31 25.78; -0.06 1.35 25.80; -0.06 3.93 25.80; -0.06 2.85 24.07; -5.40 1.85 24.04; -5.40 4.42 23.99; -5.40 0.18 22.11; -0.05 1.22 22.25; -0.07 3.83 22.22; -7.18 2.67 20.58; -5.40 1.67 20.49; -5.40 4.23 20.37; -5.40 4.78 18.32; -0.08 0.75 18.52; -7.14 3.37 18.62; -7.18 2.13 17.01; -5.40 1.04 16.77; -5.47 3.51 16.70; -3.46 2.48 6.00; -3.46 5.06 7.21; -3.47 2.49 8.79; -3.47 5.06 10.15; -3.46 2.49 11.51; -3.49 5.07 13.07; -3.49 2.49 14.22; -5.84 4.20 6.00; -5.84 1.62 7.21; -5.84 4.20 8.79; -5.86 1.62 10.18; -5.84 4.17 11.65; -5.89 1.56 13.17; -5.83 4.16 14.46; -1.09 0.76 6.00; -1.09 3.34 7.21; -1.09 0.77 8.79; -1.07 3.35 10.17; -1.09 0.76 11.63; -1.07 3.36 13.12; -1.13 0.77 14.41"}, "notes_on_the_results": {"warnings": ["In the film's middle, bonds have changed by 0.06 Å rms and the spacing by +0.4%. So it is no longer quite the named crystal."]}, "run_times": ["structure search with the learned potential PET-MAD and D3 (99 atoms): 191 s on 16 vCPUs (AMD EPYC).", "r²SCAN+rVV10 relaxation of the stack in our DFT code (99 atoms): 756 s on 16 vCPUs (AMD EPYC).", "r²SCAN+rVV10 gating of the stack with frozen ions in our DFT code (99 atoms): 1,337 s on 16 vCPUs (AMD EPYC).", "r²SCAN+rVV10 gating of the stack with relaxed ions in our DFT code (99 atoms): 3,312 s on 32 vCPUs (AMD EPYC).", "r²SCAN+rVV10 dielectric response of the bulk crystal in our DFT code (6 atoms): 34 s on 16 vCPUs (AMD EPYC)."]}